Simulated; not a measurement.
{"formula": "CuPdO2", "space_group": "Pmna", "property": "electronic permittivity and Born charges", "method": {"name": "HSE06 perturbation theory, with the ions held, on the structure from r²SCAN, in its magnetic order", "program": "our DFT code", "known_error": "In our tests of HSE06 on 15 magnetic insulators, beside four in which it gave no value or didn't finish, the electronic permittivity was typically 6% from the measured one, and no crystal's mean error was much over 10%, except in two compounds of Eu, whose values were 20 and 51% too high."}, "notes": ["The indices and the reflectance, at normal incidence, hold well below the gap and above the vibrations, and the polarisability is by Clausius and Mossotti's relation. A single permittivity is a mean over directions, and the single index and the reflectance follow from the mean electronic permittivity. The principal indices are listed lowest first, and the birefringence is their spread.", "Tensors have x along a and y in the plane of a and b, and a Born tensor is that of the atom at its site's listed position, with a row for each direction of the field.", "The structure's stability wasn't tested in HSE06.", "The remaining notes are on the crystal's structure and ground state.", "r²SCAN can choose the wrong magnetic order, or give one to a crystal that really has none."], "caution": "Some of these results are doubtful; see the notes after them.", "values": {"electronic_permittivity": 6.35, "refractive_index": 2.52, "principal_refractive_indices": [2.416, 2.492, 2.644], "birefringence": 0.229, "reflectance_below_the_gap": 0.186, "electronic_polarisability_Å3_per_formula_unit": 7.07, "electronic_permittivity_tensor": [[6.99, 0, 0], [0, 5.84, 0], [0, 0, 6.21]], "born_charges_e": [{"site": "Cu", "mean": 2.17, "tensor": [[2.24, 0, 0], [0, 2.27, 0.87], [0, 0.69, 2.01]]}, {"site": "Pd", "mean": 1.51, "tensor": [[2.02, 0, 0], [0, 1.14, -1.6], [0, -1.91, 1.38]]}, {"site": "O", "mean": -1.84, "tensor": [[-2.13, 0, 0.29], [0, -1.7, 0], [0.46, 0, -1.69]]}]}, "structure": {"cell": {"a": 5.247, "b": 4.184, "c": 4.214}, "sites": [["Cu", "2a", 0, 0, 0], ["Pd", "2c", 0.5, 0.5, 0], ["O", "4g", 0.25, 0.2333, 0.25]], "relaxed_in": "r²SCAN", "starting_structure": "a calculated one from the Materials Project"}, "ground_state": {"method": "r²SCAN", "program": "our DFT code", "energy_above_hull_meV_per_atom": 0, "magnetic_order": "antiferromagnetic"}, "notes_on_the_results": {"notes": ["Where the gap without exact exchange is narrow or closed, as it is here, HSE06's electronic permittivity can be far off.", "The remaining notes are on the crystal's structure and ground state.", "Only estimates put some other structures of this formula higher, so one may still be lower. They rest partly on a stored DFT result in VASP's r²SCAN, shifted by a fit to the scale of our DFT code's r²SCAN, and partly on a structure that a learned potential relaxed, and DFT didn't.", "Without a U, the gap in r²SCAN of a compound with moments on an open d shell can be several times too narrow."]}, "run_times": {"this_property": ["Our DFT code, HSE06 single point (16 atoms, 48 k-points, spin-polarised): 36 s on 16 vCPUs (AMD EPYC).", "Our DFT code, HSE06 DFPT permittivity and Born charges with their ground state (16 atoms, 48 k-points, further k-points of its own for the field's response, spin-polarised): 4.1 min on 32 vCPUs (AMD EPYC).", "Together these used 2.4 vCPU-hours."]}}